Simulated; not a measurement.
{"formula": "UPu2S6", "space_group": "Immm", "property": "Bader charges", "method": {"name": "r²SCAN, with Bader's analysis of the density", "program": "our DFT code", "known_error": "In our tests on over 100 crystals, our DFT code's and VASP's mean charges of an element differed by 0.01 e in the median, and by about 0.3 e at most, in perchlorates, where our DFT code's match a calculation with all the electrons."}, "notes": ["A Bader charge is not an oxidation state: in a salt it's usually smaller, and in an alloy it also counts how the atoms share the space.", "Our own script averages the atoms' charges, and gives any maximum of the density on a bond between two like atoms of a non-metal or metalloid to those atoms.", "Electrons between the atoms, as in an electride, count as an atom's unless the density has a maximum there.", "The values leave out spin–orbit coupling.", "The remaining notes are on the crystal's structure and ground state.", "A partly filled 5f shell has several states in r²SCAN, and a calculation can end in one that is up to 0.1 eV per atom above the lowest, with another gap and another ranking of the magnetic orders.", "The ground state's moments on uranium and plutonium are the spins alone, without the orbital moments that spin–orbit coupling brings. The real moments on uranium and plutonium, and their order, may be quite different, or they may vanish.", "r²SCAN puts the filled 5f levels of uranium and plutonium too high and the empty ones too low, which can close a gap, and then makes its magnetic order unreliable.", "r²SCAN can give a metal moments that are too large, or that the real one lacks, and can choose the wrong order."], "caution": "The crystal's structure or ground state is in some doubt; see the notes after the results.", "structure": {"cell": {"a": 4.611, "b": 6.561, "c": 13.506}, "sites": [["U", "2a", 0, 0, 0], ["Pu", "4i", 0, 0, 0.333], ["S", "4h", 0, 0.2591, 0.5], ["S", "8l", 0, 0.2522, 0.1658]], "relaxed_in": "r²SCAN", "starting_structure": "a calculated one from the Alexandria database"}, "values": {"mean_charges_e": {"U": 2.19, "Pu": 1.97, "S": -1.02}, "mean_basin_volumes_Å3": {"U": 18.7, "Pu": 18.6, "S": 24.7}}, "ground_state": {"method": "r²SCAN", "program": "our DFT code", "energy_above_hull_meV_per_atom": 9, "magnetic_order": "ferromagnetic", "kind_of_order_is_decided_in_this_method": false}, "notes_on_the_results": {"notes": ["The remaining notes are on the crystal's structure and ground state.", "The magnetic order is undecided, since an order that lay near or below parallel spins in rougher runs has no final run on this structure.", "Spin–orbit coupling takes the ground state's density of states at the Fermi level from 0.36 to 0.57 per eV per atom. So large a change may come from a sharp peak, and is then unreliable."]}, "run_times": {"this_property": ["Our DFT code, r²SCAN single point with Bader charges (18 atoms, 288 k-points, spin-polarised): 18 min on 32 vCPUs (Intel Xeon)."]}}